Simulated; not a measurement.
{"formula": "CuAu2Zn", "space_group": "P4/mmm", "property": "Bader charges", "method": {"name": "r²SCAN, with Bader's analysis of the density", "program": "our DFT code", "known_error": "In our tests on over 100 crystals, our DFT code's and VASP's mean charges of an element differed by 0.01 e in the median, and by about 0.3 e at most, in perchlorates, where our DFT code's match a calculation with all the electrons."}, "notes": ["A Bader charge is not an oxidation state: in a salt it's usually smaller, and in an alloy it also counts how the atoms share the space.", "Our own script averages the atoms' charges, and gives any maximum of the density on a bond between two like atoms of a non-metal or metalloid to those atoms.", "Electrons between the atoms, as in an electride, count as an atom's unless the density has a maximum there.", "The values leave out spin–orbit coupling."], "caution": "The crystal's structure or ground state is in some doubt; see the notes after the results.", "structure": {"cell": {"a": 3.157, "c": 6.034}, "sites": [["Cu", "1a", 0, 0, 0], ["Au", "2h", 0.5, 0.5, 0.2465], ["Zn", "1b", 0, 0, 0.5]], "relaxed_in": "r²SCAN", "starting_structure": "a calculated one from the Open Quantum Materials Database"}, "values": {"mean_charges_e": {"Cu": 0.36, "Au": -0.5, "Zn": 0.65}, "mean_basin_volumes_Å3": {"Cu": 11.1, "Au": 19.0, "Zn": 11.0}}, "ground_state": {"method": "r²SCAN", "program": "our DFT code", "energy_above_hull_meV_per_atom": 8, "magnetic_order": "none"}, "notes_on_the_results": {"notes": ["The remaining notes are on the crystal's structure and ground state.", "The crystal's relaxation moved far from the starting structure.", "The crystal lies 8 meV per atom above another structure of this formula, one from the Materials Project in space group Fm-3m."]}, "run_times": {"this_property": ["Our DFT code, r²SCAN single point with Bader charges (4 atoms, 3,388 k-points): 29 s on 4 vCPUs (Intel Xeon)."]}}